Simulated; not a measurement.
{"formula": "CrPd6Sn", "space_group": "P4/mmm", "property": "Mössbauer parameters", "of": {"nucleus": "119Sn"}, "method": {"name": "r²SCAN", "program": "dft", "known_error": "In our tests its isomer shifts missed 27 measured ones by 0.12 mm/s on average, and its splittings were typically a quarter off, and too large for tin(II)."}, "notes": ["The parameters are for atoms at rest. Velocities are for the γ ray of 23.87 keV. The splitting has the sign of eQVzz, for the excited level's tabulated quadrupole moment Q of −132 mb (Stone, IAEA, INDC(NDS)-0833, 2021).", "The hyperfine field rests on the calculated magnetic order, leaves out its orbital and dipolar parts, and isn't given as a value. At Sb in Pd₂MnSb it was 15% too large (Phys. Rev. C 13, OSTI 7362589).", "The isomer shift is against CaSnO₃ or SnO₂, from the density at the nucleus by a straight line that is fitted to the measured shifts of 27 sites. How well it ranks similar crystals hasn't been tested.", "Spin–orbit coupling is left out, which can move the gradients at and beside Sn. In our tests it moved some heavy elements' by next to nothing, and Bi's in Bi₂Se₃ by over half.", "The gradients are those of the magnetic state, whose order, uneven filling of the orbitals or slight distortion can give a site a gradient or an asymmetry that the structure's symmetry forbids.", "The remaining notes are on the crystal's structure and ground state.", "r²SCAN puts the magnetic metals Cr, Fe and Co too low in energy beside many of their compounds, so one that has been made can seem unstable, most of all where that element is among its competing phases.", "r²SCAN can give a metal moments that are too large, or that the real one lacks, and can choose the wrong order."], "structure": {"cell": {"a": 3.968, "c": 7.826}, "sites": [["Cr", "1a", 0, 0, 0], ["Pd", "1c", 0.5, 0.5, 0], ["Pd", "1d", 0.5, 0.5, 0.5], ["Pd", "4i", 0, 0.5, 0.2442], ["Sn", "1b", 0, 0, 0.5]], "relaxed_in": "r²SCAN", "starting_structure": "a calculated one from the Alexandria database"}, "values": {"sites": {"Sn": {"isomer_shift_mm_per_s": 1.64, "quadrupole_splitting_mm_per_s": 0.07, "Vzz_1e21_V_per_m2": -0.81, "asymmetry": 0, "Vzz_axis": "along c", "contact_hyperfine_field_T": null}}}, "ground_state": {"method": "r²SCAN", "program": "dft", "energy_above_hull_meV_per_atom": 21, "magnetic_order": "antiferromagnetic"}, "notes_on_the_results": {"notes": ["At Sn the calculation gives a contact hyperfine field of size 50.9 T.", "By Löwdin's projections, Sn's valence shell holds 1.40 s and 2.52 p electrons, of which the p orbital along the axis of Vzz holds 0.86 electrons, and the two across it 0.83 each on average. These counts move charge from anions to cations, so they compare only between sites with like neighbours, and to about 0.03 electron. In our tests an imbalance of under 0.2 electron followed the gradient poorly. In a few test crystals an s electron was worth about +3.6 mm/s of shift, and a p electron −0.4."]}, "run_times": {"this_property": ["r²SCAN single point with electric field gradients, 2 runs (16 atoms, spin-polarised): 51 s (392 k-points) and 2.1 min (768 k-points) on 16 vCPUs (AMD EPYC).", "r²SCAN single point (16 atoms, 392 k-points, spin-polarised): 86 s on 16 vCPUs (Intel Xeon).", "Together these used 70 vCPU-minutes."]}}